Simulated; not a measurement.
{"formula": "Li2PuCl8", "space_group": "C2/m", "property": "relaxed structure and formation energy", "method": {"name": "r²SCAN+rVV10", "program": "dft", "known_error": "On compounds of Pa to Cm in our tests, with or without rVV10, it missed over 50 measured formation enthalpies by 0.07 to 0.08 eV per atom and 147 volumes by 2.2% on average."}, "notes": ["A learned potential took the relaxation's first steps, and DFT finished it. No distortion of lower symmetry was looked for, except any that an order of spins or orbitals brings, so the crystal may be unstable against one.", "The values with spin–orbit coupling rest on a further run, with no atom moved and the spins started along c. All the others leave it out. With Pa to Cm we haven't tested the coupling's effect on the formation energy against measurement, and it can differ much between functionals and between programs.", "The hull is built from a list of measured and predicted phases of these elements, in the same method. Most of those were relaxed by a learned potential and then loosely by DFT, which in a few left the potential's cell as it was.", "In our tests the cohesive energies of Th to Cm missed by up to 1 eV per atom.", "The density takes Pu's mass number as 244.", "A label such as Cl1 counts that element's sites, in the structure's order.", "The formation energy is relative to bcc Li, distorted δ-Pu (not its usual form, antiferromagnetic in r²SCAN+rVV10, unlike the real metal) and Cl₂ molecules.", "Our list of phases has no other structure of this formula, so none was compared.", "A partly filled 5f shell has several states in r²SCAN, and a calculation can end in one that is up to 0.1 eV per atom above the lowest, with another gap and another ranking of the magnetic orders.", "The moments on plutonium are the spins alone, without the orbital moment, which opposes the spin and is usually as large or larger. The real moments on plutonium, and their order, may be quite different, or they may vanish.", "Plutonium has no stable isotope, so this crystal is radioactive.", "r²SCAN+rVV10 can choose the wrong magnetic order, or give one to a crystal that really has none."], "caution": "Some of these results are doubtful; see the notes after them.", "structure": {"cell": {"a": 10.314, "b": 9.919, "c": 6.589, "beta": 113.51}, "sites": [["Li", "4i", 0.1915, 0, 0.6637], ["Pu", "2a", 0, 0, 0], ["Cl", "4i", 0.2417, 0, 0.349], ["Cl", "4i", 0.4548, 0, 0.8331], ["Cl", "8j", 0.0942, 0.1734, 0.7975]], "relaxed_in": "r²SCAN+rVV10", "before_relaxation": {"source": "a calculated one from the Alexandria database", "space_group": "C2/m", "cell": {"a": 11.017, "b": 11.438, "c": 6.623, "beta": 114.31}, "sites": [["Li", "4i", 0.1929, 0, 0.6909], ["Pu", "2a", 0, 0, 0], ["Cl", "4i", 0.2247, 0, 0.3607], ["Cl", "4i", 0.4493, 0, 0.8331], ["Cl", "8j", 0.0995, 0.1531, 0.8218]]}}, "values": {"formation_energy_eV_per_atom": -1.704, "energy_above_hull_meV_per_atom": 84, "cohesive_energy_eV_per_atom": 3.29, "band_gap_eV": 1.15, "gap_is_direct": false, "least_direct_gap_eV": 1.21, "density_g_per_cm3": 2.91, "volume_Å3_per_atom": 28.1, "magnetic_order": "ferromagnetic", "kind_of_order_is_decided_in_this_method": false, "net_moment_μB_per_formula_unit": 4.0, "formation_energy_with_spin_orbit_eV_per_atom": -1.718, "band_gap_with_spin_orbit_eV": 1.24, "dimensions_of_bonding": 2, "is_polar": false, "nearest_neighbours_Å": {"Cl–Cl": 2.02, "Li–Cl": 2.33, "Pu–Cl": 2.59}, "neighbours": {"Li": "4 Cl (3 at 2.33 and 1 at 2.49 Å) [LiCl₄, with angles of 79, 95, 113 and 128°]", "Pu": "6 Cl (4 at 2.59 and 2 at 2.63 Å) [PuCl₆ octahedron, angles 83 to 97°]", "Cl1": "1 Li at 2.33 Å and 1 Pu at 2.63 Å", "Cl2": "1 Cl at 2.02 Å and 1 Li at 2.49 Å", "Cl3": "1 Li at 2.33 Å and 1 Pu at 2.59 Å"}, "shortest_distances_of_other_pairs_Å": {"Li–Pu": 3.51, "Li–Li": 3.67}, "lowest_mixture_of_other_formulas": [{"formula": "PuCl4", "space_group": "C2/c", "share_of_atoms": 0.455, "formation_energy_eV_per_atom": -2.151, "structure_is_by_analogy": true}, {"formula": "LiCl", "space_group": "Fm-3m", "share_of_atoms": 0.364, "formation_energy_eV_per_atom": -2.126, "structure_is_from": "the Materials Project"}, {"formula": "Cl2", "space_group": "Cmce", "share_of_atoms": 0.182, "formation_energy_eV_per_atom": -0.207, "structure_is_from": "the Materials Project"}], "energy_above_that_mixture_meV_per_atom": 84}, "notes_on_the_results": {"notes": ["Another state ties with parallel spins, which are shown by convention.", "The lowest orders that were compared lie within 1 meV per magnetic atom of each other, so in this method the crystal would order only below about 10 K, if at all, unless other pairs of spins couple more strongly.", "Through its 4 Cl, Li shares an edge with 1 Pu, and a corner with 1 Pu. Through its 6 Cl, Pu shares edges with 2 Li, and corners with 2 Li.", "The strongest bonds, judged by their lengths, form layers, and the shortest contact between those is Cl–Cl at 3.59 Å.", "The magnetic order is undecided, since the lowest states are too close to rank with confidence.", "The band gap is indirect, from the zone-boundary point k = (0.5, 0.5, 0) to the zone-boundary point k = (0, 0, 0.5). Both edges of the gap belong to the majority spin. The least direct gap within one spin lies at the zone-boundary point k = (0, 0, 0.5). r²SCAN puts the filled 5f levels of plutonium too high and the empty ones too low, so the real gap may be much wider than r²SCAN's, as it was by 1.5 to 2 eV in our tests of three dioxides. Here k is in the reciprocal axes of the conventional cell."]}, "run_times": {"relaxation_and_ground_state": ["The learned potential PET-OMat, first guess at the structure, which DFT may not use (11 atoms): 6 s on 4 vCPUs (AMD EPYC).", "r²SCAN+rVV10 single point, 6 runs (11 atoms, spin-polarised): from 18 s (40 k-points, light settings) to 78 s (24 k-points) on 4 vCPUs, summing to 3.6 min.", "r²SCAN+rVV10 single point, 12 runs (spin-polarised, light settings): from 19 s (22 atoms, 18 k-points) to 64 s (22 atoms, 40 k-points) on 16 vCPUs, summing to 6.3 min.", "r²SCAN+rVV10 relaxation, 4 runs (spin-polarised): from 47 s (11 atoms, 120 k-points, 2 steps) to 2.6 min (11 atoms, 24 k-points, 15 steps) on 16 vCPUs (Intel Xeon), summing to 6.5 min.", "r²SCAN+rVV10 single point with band energies, 2 runs (11 atoms, 120 k-points, spin-polarised): 45 s (bands at 68 k-points) and 59 s (bands at 90 k-points) on 16 vCPUs (Intel Xeon).", "r²SCAN+rVV10 single point with band energies (11 atoms, 18 k-points, bands at 14 k-points, spin-polarised): 53 s on 4 vCPUs (Intel Xeon).", "r²SCAN+rVV10+SOC single point with band energies (11 atoms, 18 k-points, bands at 14 k-points): 81 s on 16 vCPUs (Intel Xeon).", "Together these used 4.5 vCPU-hours."]}}